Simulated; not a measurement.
{"formula": "MgCo4Zn8", "space_group": "I4/mmm", "property": "electric field gradients and quadrupole couplings", "method": {"name": "r²SCAN", "program": "dft", "known_error": "In our tests on 74 crystals, none a known magnet or with a U, 83 quadrupole couplings lay typically 10% from the measured ones, but small ones can be far off, and in four salts with nearly degenerate d orbitals Fe's Mössbauer splittings were mostly 1.6 to 3 times too large."}, "notes": ["The gradients are for atoms at rest. Vzz is the tensor's principal value of largest size. A coupling is the size of eQVzz/h, for the isotope's tabulated quadrupole moment Q (Stone, IAEA, INDC(NDS)-0833, 2021). A site's number counts its element's sites in the structure's order.", "The gradients are those of the magnetic state, whose order, uneven filling of the orbitals or slight distortion can give a site a gradient or an asymmetry that the structure's symmetry forbids. Where it makes a site's atoms differ, the largest is given. An NQR line leaves out the hyperfine field of that order, which would split it.", "The remaining notes are on the crystal's structure and ground state.", "r²SCAN puts the magnetic metals Cr, Fe and Co too low in energy beside many of their compounds, so one that has been made can seem unstable, most of all where that element is among its competing phases.", "r²SCAN can give a metal moments that are too large, or that the real one lacks, and can choose the wrong order."], "caution": "Some of these results are doubtful; see the notes after them.", "values": {"sites": {"Mg": {"Vzz_1e21_V_per_m2": 0.99, "asymmetry": 0.0, "isotope": "25Mg", "quadrupole_coupling_size_MHz": 4.75, "highest_NQR_line_MHz": 1.43}, "Co": {"Vzz_1e21_V_per_m2": 2.68, "asymmetry": 0.01, "Vzz_axis": "at 18° to its shortest bond (to Co)", "isotope": "59Co", "quadrupole_coupling_size_MHz": 27.2, "highest_NQR_line_MHz": 5.83}, "Zn1": {"Vzz_1e21_V_per_m2": -8.08, "asymmetry": 0.67, "isotope": "67Zn", "quadrupole_coupling_size_MHz": 23.8, "highest_NQR_line_MHz": 6.66}, "Zn2": {"Vzz_1e21_V_per_m2": -8.95, "asymmetry": 0.53, "isotope": "67Zn", "quadrupole_coupling_size_MHz": 26.4, "highest_NQR_line_MHz": 7.54}}}, "structure": {"cell": {"a": 8.515, "c": 4.893}, "sites": [["Mg", "2a", 0, 0, 0], ["Co", "8f", 0.25, 0.25, 0.25], ["Zn", "8i", 0.3286, 0, 0], ["Zn", "8j", 0.2764, 0.5, 0]], "relaxed_in": "r²SCAN", "starting_structure": "a calculated one from the Alexandria database"}, "ground_state": {"method": "r²SCAN", "program": "dft", "energy_above_hull_meV_per_atom": 32, "magnetic_order": "ferromagnetic", "kind_of_order_is_decided_in_this_method": false}, "notes_on_the_results": {"notes": ["Among the atoms of Co, Vzz lies along 4 different directions.", "By Löwdin's projections, Co's d orbitals hold 8.02 electrons, and dxy + dx²−y² − (dxz + dyz)/2 − dz² is +0.26, with z along the axis of Vzz. These counts move charge from anions to cations, so they compare only between sites with like neighbours, and to about 0.03 electron. A positive imbalance makes Vzz more positive, but uneven p orbitals, which aren't counted, often outweigh it.", "At Mg, Zn1 and Zn2, a coarser mesh of k-points may change the gradient by up to a quarter, or by 0.04 × 10²¹ V/m² where it is small.", "The remaining notes are on the crystal's structure and ground state.", "The magnetic order is undecided, since the lowest states are too close to rank with confidence."]}, "run_times": {"this_property": ["r²SCAN single point with electric field gradients, 2 runs (13 atoms, spin-polarised): 38 s (500 k-points) and 62 s (1,215 k-points) on 16 vCPUs.", "r²SCAN single point (13 atoms, 500 k-points, spin-polarised): 37 s on 16 vCPUs (AMD EPYC).", "Together these used 37 vCPU-minutes."]}}